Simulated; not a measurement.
{"formula": "SnNb2O6", "space_group": "C2/c", "property": "relaxed structure and ground state", "method": {"name": "rVV10", "program": "VASP 6.6.1", "in_general": "The crystal is relaxed with density functional theory in VASP, a plane-wave PAW code, using rVV10, a nonlocal van der Waals functional, with spin. DFT starts from a learned potential's guess (PET-MAD or PET-OMat) where that lies near the starting structure, and from the starting structure too where the guess goes far. A few collinear magnetic orders are tried wherever a moment survives, and the relaxation keeps the starting symmetry unless such an order lowers it. All this is at 0 K, for perfectly ordered crystals, without zero-point energy, spin–orbit coupling or a Hubbard U. VASP gives the energies, forces and stresses, and our own optimiser moves the atoms and the cell, with the stress corrected for the finite cutoff."}, "structure": {"cell": {"a": 17.332, "b": 4.939, "c": 5.656, "beta": 91.37}, "sites": [["Sn", "4e", 0, 0.2347, 0.25], ["Nb", "8f", 0.1698, 0.2411, 0.6747], ["O", "8f", 0.073, 0.0815, 0.5942], ["O", "8f", 0.1422, 0.4606, 0.9271], ["O", "8f", 0.2193, 0.0596, 0.352]], "relaxed_in": "rVV10", "starting_structure": "a measured one from the Crystallography Open Database", "before_relaxation": {"space_group": "C2/c", "cell": {"a": 17.093, "b": 4.877, "c": 5.558, "beta": 90.85}, "sites": [["Sn", "4e", 0, 0.2405, 0.25], ["Nb", "8f", 0.1699, 0.2419, 0.6723], ["O", "8f", 0.0731, 0.0799, 0.5987], ["O", "8f", 0.1426, 0.4581, 0.9308], ["O", "8f", 0.2192, 0.0632, 0.3527]]}}, "values": {"volume_Å3_per_atom": 13.44, "density_g_per_cm3": 5.5, "formation_energy_eV_per_atom": -2.598, "band_gap_eV": 1.93, "least_direct_gap_eV": 2.0, "magnetic_order": "none"}, "measured": ["Measured at an unlisted temperature: a = 17.093 Å, b = 4.877 Å, c = 5.558 Å and β = 90.85° (Ercit and Černý, The Canadian Mineralogist 26, 899, 1988; COD 9004194). The relaxed volume is 4.5% larger. In the measured cell, the relaxed fractional coordinates put every atom within 0.03 Å of its measured place."], "notes_on_the_results": {"notes": ["Relaxed SnNb₂O₆: space group C2/c, 18 atoms in the primitive cell, 13.44 Å³ per atom, 5.50 g/cm³", "Neighbours: Sn has 4 O (2 at 2.21 and 2 at 2.42 Å) [SnO₄, all to one side, with angles of 76, 79, 90 and 144°]. Nb has 6 O at 1.86 to 2.22 Å [NbO₆ octahedron, uneven bonds, angles 76 to 101°]. O1 has 1 Nb at 1.90 Å and 2 Sn at 2.21 and 2.42 Å. O2 has 2 Nb at 1.86 and 2.08 Å (150° apart). O3 has 3 Nb (1 at 1.98, 1 at 2.17 and 1 at 2.22 Å). The shortest Nb–Nb distance is 3.45 Å, Sn–Sn 3.66 Å and Sn–Nb 3.75 Å.", "Formation energy: −2.598 eV per atom, from grey Sn (space group Fd-3m), bcc Nb (space group Im-3m) and O₂ molecules.", "Magnetism: no moments survive from a start with parallel spins.", "Band gap (rVV10): 1.93 eV, indirect, from the zone-boundary point k = (1, 0, 0) to a point near k = (0.89, 0.26, −0.12). The least direct gap is 2.00 eV, at a point near k = (0.99, 0.2, 0.06). Here k is in the reciprocal axes of the conventional cell."]}, "run_times": {"this_calculation": ["VASP, rVV10 single point, 2 runs (18 atoms): 2.5 min (100 k-points) and 3.1 min (25 k-points, spin-polarised, light settings) on 32 vCPUs (Intel Xeon).", "The learned potential PET-OMat, finite-difference Hessian to precondition DFT's relaxation (18 atoms): 14 s on 4 vCPUs (Intel Xeon).", "VASP, rVV10 relaxation (18 atoms, 25 k-points, 4 steps): 3.5 min on 32 vCPUs (AMD EPYC).", "VASP, rVV10 single point with band energies (18 atoms, 36 k-points, bands at 147 k-points): 6.0 min on 32 vCPUs (Intel Xeon).", "Together these used 8.0 vCPU-hours."]}}